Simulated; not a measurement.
{"formula": "SrF2", "space_group": "Fm-3m", "property": "the elastic constants, and the bulk, shear and Young's moduli", "method": {"name": "small strains, starting from the crystal as relaxed in rev-vdW-DF2", "program": "VASP 6.6.1", "run_in": "rev-vdW-DF2", "as_run": ["VASP strained the relaxed crystal, in rev-vdW-DF2."], "in_general": "The cell is strained slightly along each independent direction, its atoms are relaxed, and the elastic constants are read from the stresses, in the ground state's own method and magnetic order. The moduli are Hill's means for a dense polycrystal at 0 K. They say how a perfect crystal gives at first, and nothing of when it yields or breaks. Our DFT code, VASP or ABINIT gives the forces and stresses, and our own scripts fit the constants to them. Outside our DFT code they also relax the atoms, and they correct VASP's stress for its cutoff."}, "notes": ["VASP strained the relaxed crystal, in rev-vdW-DF2."], "values": {"bulk_modulus_in_GPa": 71, "shear_modulus_in_GPa": 34, "Young's_modulus_in_GPa": 88}, "structure": {"cell": {"a": 5.808}, "sites": [["Sr", "4a", 0, 0, 0], ["F", "8c", 0.25, 0.25, 0.25]], "relaxed_in": "rev-vdW-DF2", "starting_structure": "a measured one from the Crystallography Open Database"}, "notes_on_the_results": {"notes": ["Elastic constants in GPa (atoms relaxed under strains of about 1%): C₁₁ = 122, C₁₂ = 44.8, C₄₄ = 31.3.", "A polycrystal, by Hill's mean: bulk modulus 70.6 GPa, shear modulus 34.1 GPa, Young's modulus 88.1 GPa, Poisson's ratio 0.29."]}, "run_times": {"this_calculation": ["The learned potential PET-OMat, finite-difference Hessian to precondition DFT's relaxation, 2 runs (3 atoms): 9 s each on 4 vCPUs (AMD EPYC).", "VASP, rev-vdW-DF2 relaxation in a fixed cell for the elastic constants, 2 runs (3 atoms, 7×7×7 k-mesh, 2 steps): 30 to 32 s each on 16 vCPUs (AMD EPYC).", "Together these used 18 vCPU-minutes."]}}